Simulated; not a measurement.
{"formula": "Ba3LaFe2O9", "space_group": "P-3m1", "property": "magnetic moments under pressure", "method": {"name": "r²SCAN+U (U = 2.5 eV on Fe), from cells of slightly less and more volume with the shape and atoms relaxed, at 0 K", "program": "dft", "known_error": "In our tests of r²SCAN on three strongly magnetic metals, the net moment's fall with pressure was within 12% of the measured one in two of them, but three times too small in YFe₂, and in 29 crystals whose d ln m/d ln V was 1 or more, another meta-GGA found no magnetic order in half, and typically differed by a factor of two in the rest."}, "notes": ["The remaining notes are on the crystal's structure and ground state.", "r²SCAN+U can choose the wrong magnetic order, or give one to a crystal that really has none."], "caution": "The crystal's structure or ground state is in some doubt; see the notes after the results.", "structure": {"cell": {"a": 5.804, "c": 7.287}, "sites": [["Ba", "1a", 0, 0, 0], ["Ba", "2d", "1/3", "2/3", 0.3051], ["La", "1b", 0, 0, 0.5], ["Fe", "2d", "1/3", "2/3", 0.8418], ["O", "3e", 0.5, 0, 0], ["O", "6i", 0.181, 0.819, 0.6952]], "relaxed_in": "r²SCAN+U (U = 2.5 eV on Fe)", "starting_structure": "a calculated one from the Alexandria database"}, "values": {"log_moment_slope_with_log_volume": 0.43, "hydrostatic_bulk_modulus_GPa": 115}, "ground_state": {"method": "r²SCAN+U", "program": "dft", "energy_above_hull_meV_per_atom": 76, "magnetic_order": "ferromagnetic"}, "notes_on_the_results": {"notes": ["With 2% less and more volume (steps of 0.02 in ln V), and the shape and atoms relaxed, in the same magnetic order, the pressure changes by +2.44 and −2.16 GPa, which is a bulk modulus of 115 GPa. Each 1% of volume changes a by 0.28% and c by 0.44%.", "The integral of the spin density's size, which is 0.57 μB per atom, changes by −0.84% when squeezed and by +0.86% when stretched, so d ln m/d ln V is 0.43. The net moment doesn't change.", "The remaining notes are on the crystal's structure and ground state.", "The Fe ions lie on a symmetry axis and, by a rough count from the net moment, may have their d level partly filled, and no run started from a Jahn–Teller distortion that alternates from ion to ion. So r²SCAN+U could have missed a gap that needs such a distortion, or an order of the orbitals or charges.", "The crystal comes out as a metal with its U, which suits insulators: a U favours moments, and an order of charges or orbitals that would open a gap can be missed."]}, "run_times": {"this_property": ["r²SCAN+U relaxation in a fixed cell, 5 runs (15 atoms, 525 k-points, spin-polarised): from 21 s (3 steps) to 74 s (5 steps) on 16 vCPUs, summing to 3.4 min."]}}